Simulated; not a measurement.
{"formula": "Ta4NbS8", "space_group": "P6_3/mmc", "property": "band gap", "method": {"name": "HSE06, without phonons or spin–orbit coupling", "program": "dft", "known_error": "In our tests HSE06 left no gap in two magnets that are measured to have one of about 1 eV or more."}, "notes": ["The calculation keeps the crystal's symmetry, so it could miss a gap that needs orbitals or charges to order, or atoms to pair.", "Spin–orbit coupling, which is left out, can open a gap in a partly filled 4d or 5d shell.", "The remaining notes are on the crystal's structure and ground state.", "r²SCAN can give a metal moments that are too large, or that the real one lacks, and can choose the wrong order."], "values": {"band_gap_eV": 0.0}, "structure": {"cell": {"a": 6.646, "c": 12.713}, "sites": [["Ta", "2b", 0, 0, 0.25], ["Ta", "6h", 0.4949, 0.9898, 0.25], ["Nb", "2a", 0, 0, 0], ["S", "4f", "1/3", "2/3", 0.1248], ["S", "12k", 0.1674, 0.3348, 0.6269]], "relaxed_in": "r²SCAN", "starting_structure": "a guess, made by putting other elements into another crystal's structure, and relaxing or resizing it with learned potentials"}, "ground_state": {"method": "r²SCAN", "program": "dft", "energy_above_hull_meV_per_atom": 0, "band_gap_eV": 0.0, "band_gap_with_spin_orbit_eV": 0.0, "magnetic_order": "ferromagnetic"}, "notes_on_the_results": {"notes": ["Neither spin has a gap at the Fermi level in HSE06."]}, "run_times": {"this_property": ["HSE06 single point with band energies (26 atoms, 48 k-points, bands at 6 k-points, spin-polarised): 81 s on 32 vCPUs (AMD EPYC).", "PBEsol+U single point, 4 runs (26 atoms, 18 k-points, spin-polarised): 17 to 28 s each on 4 vCPUs, summing to 94 s.", "PBEsol+U search for the lowest filling of the orbitals (26 atoms, 18 k-points, spin-polarised, light settings): 7.9 min on 4 vCPUs (AMD EPYC).", "HSE06 single point with band energies (26 atoms, 48 k-points, bands at 6 k-points, spin-polarised): 7.5 min on 32 vCPUs (Intel Xeon).", "Together these used 5.3 vCPU-hours."]}}